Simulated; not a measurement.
{"formula": "VS2", "space_group": "P-3m1", "property": "orbital make-up of the electronic states", "method": {"name": "r²SCAN+rVV10, with Löwdin's projections of the states", "program": "our DFT code", "known_error": "In our tests on 61 crystals, our DFT code and VASP agreed within 0.05 eV on a centre and 1 point on a share nine times in ten, but another choice of orbitals often changes a share by 10 to 60% of itself, and typically moves a centre by 0.1 eV, or by 0.3 for an early metal's d and 0.7 for a metal's p."}, "notes": ["Our DFT code projects the states on free atoms' orbitals, made orthogonal by Löwdin's method, and our own script averages over energy, so counts and shares are approximate.", "A shell's centre is the mean energy of the middle 80% of its filled states, over all its element's atoms, and its marks are the means around their 10% and 90% points. Its count includes its share of the bonds, so a formally empty shell has one too.", "Energies are from the Fermi level, and states are counted down to −17 eV. A shell may have gaps between its marks, so its centre is a mean and needn't be a level. Weight in a distant band can pull a mark far out, and the centre too.", "Densities of states are of both spins, and are converged to about 5%, except beside narrow peaks and in dips. Those at the Fermi level are averaged over about 0.1 eV, so beside a steep edge they take in its tail.", "The rest of the states lies in shells that aren't named, such as most elements' outer s, or in no orbital, as between the atoms. Most metals' empty p shells aren't projected on, so their neighbours' counts and shares take in part of that weight.", "The remaining notes are on the crystal's structure and ground state.", "A real form can lie above another if it is made at high pressure or temperature. DFT can also misrank two forms, as r²SCAN puts rutile above anatase, and hcp Co above bcc.", "r²SCAN+rVV10 can give a metal moments that are too large, or that the real one lacks, and can choose the wrong order."], "caution": "The crystal's structure or ground state is in some doubt; see the notes after the results.", "values": {"filled_shells": {"V 3d": {"electrons_per_atom": 3.7, "centre_eV": -3.0, "lower_mark_eV": -7.0, "upper_mark_eV": -0.6}, "S 3p": {"electrons_per_atom": 4.4, "centre_eV": -3.54, "lower_mark_eV": -5.5, "upper_mark_eV": -1.5}}, "states_at_the_fermi_level_per_eV_per_atom": 0.15, "mean_states_per_eV_per_atom_in_ranges_from_the_fermi_level": {"−1.5 to 0 eV": 0.37, "−0.3 to 0 eV": 0.21, "0 to 0.3 eV": 0.64, "0 to 1.5 eV": 0.72}, "shares_at_the_fermi_level_percent": {"V 3d": 84, "S 3p": 13, "the rest": 2}, "states_at_the_fermi_level_per_eV_per_atom_of_its_element": {"V 3d": 0.38, "S 3p": 0.031}}, "structure": {"cell": {"a": 3.257, "c": 5.746}, "sites": [["V", "1a", 0, 0, 0], ["S", "2d", "1/3", "2/3", 0.2472]], "relaxed_in": "r²SCAN+rVV10", "starting_structure": "a calculated one from the Materials Project"}, "ground_state": {"method": "r²SCAN+rVV10", "program": "our DFT code", "energy_above_hull_meV_per_atom": 27, "magnetic_order": "ferromagnetic", "kind_of_order_is_decided_in_this_method": false}, "notes_on_the_results": {"notes": ["Within 1.5 eV of the Fermi level the density of states, per eV and atom and averaged over about 0.1 eV, is highest (1.38) at +0.50 eV. It stays above half of that from +0.18 to +0.93 eV. Within 1.5 eV of the Fermi level it is lowest (0.14) at −0.05 eV.", "The remaining notes are on the crystal's structure and ground state.", "Another structure of this formula, one from the Materials Project in space group P6_3/mmc, lies 13 meV per atom below the crystal.", "The magnetic order is undecided, since the lowest states are too close to rank with confidence.", "The V ions lie on a symmetry axis and, by a rough count from the net moment, may have their d level partly filled, and no run started from a Jahn–Teller distortion that alternates from ion to ion. So r²SCAN+rVV10 could have missed a gap that needs such a distortion, or an order of the orbitals or charges.", "The ground state's bands, in r²SCAN+rVV10, touch or overlap only slightly, and that functional can close a real gap."]}, "run_times": {"this_property": ["Our DFT code, r²SCAN+rVV10 single point with density of states (3 atoms, 1,014 k-points, 6,348-point k-mesh for the density of states, spin-polarised): 7 s on 16 vCPUs (AMD EPYC)."]}}